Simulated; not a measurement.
{"formula": "Ca2Fe2O5", "space_group": "Pnma", "property": "the elastic constants, and the bulk, shear and Young's moduli", "method": {"name": "small strains, starting from the crystal as relaxed in AM05", "program": "VASP 6.6.1", "run_in": "AM05", "as_run": ["VASP strained the relaxed crystal, in AM05."], "in_general": "The cell is strained slightly along each independent direction, its atoms are relaxed, and the elastic constants are read from the stresses, in the ground state's own method and magnetic order. The moduli are Hill's means for a dense polycrystal at 0 K. They say how a perfect crystal gives at first, and nothing of when it yields or breaks. Our DFT code, VASP or ABINIT gives the forces and stresses, and our own scripts fit the constants to them. Outside our DFT code they also relax the atoms, and they correct VASP's stress for its cutoff."}, "notes": ["VASP strained the relaxed crystal, in AM05."], "values": {"bulk_modulus_in_GPa": 125, "shear_modulus_in_GPa": 50, "Young's_modulus_in_GPa": 133}, "structure": {"cell": {"a": 5.405, "b": 14.634, "c": 5.516}, "sites": [["Ca", "8d", 0.0315, 0.1095, 0.4821], ["Fe", "4a", 0, 0, 0], ["Fe", "4c", 0.0527, 0.25, 0.9384], ["O", "4c", 0.3933, 0.25, 0.867], ["O", "8d", 0.0267, 0.6401, 0.9243], ["O", "8d", 0.2239, 0.5186, 0.2743]], "relaxed_in": "AM05", "starting_structure": "a measured one from the Crystallography Open Database"}, "notes_on_the_results": {"notes": ["Elastic constants in GPa (atoms relaxed under strains of about 1%, x along a and y in the plane of a and b): C₁₁ = 184, C₁₂ = 91.9, C₁₃ = 87.7, C₂₂ = 189, C₂₃ = 100, C₃₃ = 194, C₄₄ = 61.3, C₅₅ = 39.2, C₆₆ = 58.0.", "A polycrystal, by Hill's mean: bulk modulus 125 GPa, shear modulus 50.2 GPa, Young's modulus 133 GPa, Poisson's ratio 0.32."]}, "run_times": {"this_calculation": ["The learned potential PET-OMat, finite-difference Hessian to precondition DFT's relaxation, 7 runs (36 atoms): 18 to 19 s each on 4 vCPUs (AMD EPYC), summing to 2.2 min.", "VASP, AM05 relaxation in a fixed cell for the elastic constants, 7 runs (36 atoms, 400 k-points, spin-polarised): from 2.5 h (2 steps) to 6.1 h (5 steps) on 32 vCPUs, summing to 35 h.", "VASP, AM05 single point for the elastic constants (36 atoms, 400 k-points, spin-polarised): 53 min on 32 vCPUs (Intel Xeon).", "Together these used 1155 vCPU-hours."]}}